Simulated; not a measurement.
{"formula": "CrPd9Sb2", "space_group": "P4/mmm", "property": "electric field gradients and quadrupole couplings", "method": {"name": "r²SCAN", "program": "our DFT code", "known_error": "In our tests on 74 crystals, none a known magnet or with a U, 83 quadrupole couplings lay typically 10% from the measured ones, but small ones can be far off, and in four salts with nearly degenerate d orbitals Fe's Mössbauer splittings were mostly 1.6 to 3 times too large."}, "notes": ["The gradients are for atoms at rest. Vzz is the tensor's principal value of largest size. A coupling is the size of eQVzz/h, for the isotope's tabulated quadrupole moment Q (Stone, IAEA, INDC(NDS)-0833, 2021). A site's number counts its element's sites in the structure's order.", "Spin–orbit coupling is left out, which can move the gradients at and beside Sb. In our tests it moved some heavy elements' by next to nothing, and Bi's in Bi₂Se₃ by over half.", "The gradients are those of the magnetic state, whose order, uneven filling of the orbitals or slight distortion can give a site a gradient or an asymmetry that the structure's symmetry forbids. Where it makes a site's atoms differ, the largest is given. An NQR line leaves out the hyperfine field of that order, which would split it.", "The remaining notes are on the crystal's structure and ground state.", "r²SCAN puts the magnetic metals Cr, Fe and Co too low in energy beside many of their compounds, so one that has been made can seem unstable, most of all where that element is among its competing phases.", "r²SCAN can give a metal moments that are too large, or that the real one lacks, and can choose the wrong order."], "caution": "Some of these results are doubtful; see the notes after them.", "structure": {"cell": {"a": 3.982, "c": 11.934}, "sites": [["Cr", "1a", 0, 0, 0], ["Pd", "1c", 0.5, 0.5, 0], ["Pd", "2e", 0, 0.5, 0.5], ["Pd", "2h", 0.5, 0.5, 0.3339], ["Pd", "4i", 0, 0.5, 0.1621], ["Sb", "2g", 0, 0, 0.3243]], "relaxed_in": "r²SCAN", "starting_structure": "a calculated one from the Alexandria database"}, "values": {"sites": {"Cr": {"Vzz_1e21_V_per_m2": -1.65, "asymmetry": 0.0, "isotope": "53Cr", "quadrupole_coupling_size_MHz": 5.97, "highest_NQR_line_MHz": 2.98}, "Pd1": {"Vzz_1e21_V_per_m2": -3.52, "asymmetry": 0.0, "isotope": "105Pd", "quadrupole_coupling_size_MHz": 56.1, "highest_NQR_line_MHz": 16.8}, "Pd2": {"Vzz_1e21_V_per_m2": -8.74, "asymmetry": 0.09, "isotope": "105Pd", "quadrupole_coupling_size_MHz": 140, "highest_NQR_line_MHz": 41.8}, "Pd3": {"Vzz_1e21_V_per_m2": -9.46, "asymmetry": 0.0, "isotope": "105Pd", "quadrupole_coupling_size_MHz": 151, "highest_NQR_line_MHz": 45.3}, "Pd4": {"Vzz_1e21_V_per_m2": -6.3, "asymmetry": 0.14, "isotope": "105Pd", "quadrupole_coupling_size_MHz": 100, "highest_NQR_line_MHz": 30.0}, "Sb": {"Vzz_1e21_V_per_m2": -0.9, "asymmetry": 0.0, "Vzz_axis": "along c", "isotope": "121Sb", "quadrupole_coupling_size_MHz": 11.9, "highest_NQR_line_MHz": 3.56}}}, "ground_state": {"method": "r²SCAN", "program": "our DFT code", "energy_above_hull_meV_per_atom": 34, "magnetic_order": "antiferromagnetic"}, "notes_on_the_results": {"notes": ["By Löwdin's projections, Sb's p orbital along the axis of Vzz holds 1.05 electrons, and the two across it 1.03 each on average. These counts move charge from anions to cations, so they compare only between sites with like neighbours, and to about 0.03 electron. In our tests an imbalance of under 0.2 electron followed the gradient poorly.", "The gradient at Pd1, Pd2, Pd3 and Pd4 is what is left of large parts that cancel. In our repeats of gradients over 0.3 × 10²¹ V/m² that passed our other checks, our DFT code's and VASP's sizes differed by over a quarter at 3 of 36 sites of Pd and 12 of 55 of Pt.", "At Cr, Pd1, Pd2, Pd3 and Pd4, a coarser mesh of k-points may change the gradient by up to a quarter, or by 0.04 × 10²¹ V/m² where it is small."]}, "run_times": {"this_property": ["Our DFT code, r²SCAN single point with electric field gradients, 2 runs (24 atoms, spin-polarised): 2.0 min (294 k-points) and 2.1 min (486 k-points) on 16 vCPUs (AMD EPYC).", "Our DFT code, r²SCAN single point (24 atoms, 294 k-points, spin-polarised): 2.1 min on 16 vCPUs (AMD EPYC).", "Together these used 1.7 vCPU-hours."]}}